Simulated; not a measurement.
{"formula": "NiSbSe4", "space_group": "P2/m", "property": "magnetic moments under pressure", "method": {"name": "r²SCAN+rVV10, from cells of slightly less and more volume with the shape and atoms relaxed, at 0 K", "program": "dft", "known_error": "In our tests of r²SCAN on three strongly magnetic metals, the net moment's fall with pressure was within 12% of the measured one in two of them, but three times too small in YFe₂, and in 29 crystals whose d ln m/d ln V was 1 or more, another meta-GGA found no magnetic order in half, and typically differed by a factor of two in the rest."}, "notes": ["Its molecules, chains or layers are only weakly bound to one another, so the modulus, and any slope per GPa, is rough.", "The values leave out spin–orbit coupling.", "The remaining notes are on the crystal's structure and ground state.", "Without a U, r²SCAN+rVV10 can turn an insulating sulfide or selenide with moments into a metal, as r²SCAN did GaV₄S₈ in our tests, though most such metals had no gap in HSE06 either."], "caution": "The crystal's structure or ground state is in some doubt; see the notes after the results.", "structure": {"cell": {"a": 6.298, "b": 3.669, "c": 6.246, "beta": 108.14}, "sites": [["Ni", "1a", 0, 0, 0], ["Sb", "1e", 0.5, 0.5, 0], ["Se", "2m", 0.2227, 0, 0.7435], ["Se", "2n", 0.2117, 0.5, 0.2354]], "relaxed_in": "r²SCAN+rVV10", "starting_structure": "a calculated one from the Alexandria database"}, "values": {"log_moment_slope_with_log_volume": 2.09, "hydrostatic_bulk_modulus_GPa": 32.4}, "ground_state": {"method": "r²SCAN+rVV10", "program": "dft", "energy_above_hull_meV_per_atom": 83, "magnetic_order": "antiferromagnetic", "kind_of_order_is_decided_in_this_method": false}, "notes_on_the_results": {"notes": ["With 2% less and more volume (steps of 0.02 in ln V), and the shape and atoms relaxed, in the same magnetic order, the pressure changes by +0.73 and −0.56 GPa, which is a bulk modulus of 32.4 GPa. Each 1% of volume changes a by 0.11%, b by 0.12% and c by 0.70%, and the angles too.", "The integral of the spin density's size, which is 0.12 μB per atom, changes by −3.15% when squeezed and by +5.19% when stretched, so d ln m/d ln V is 2.09.", "The remaining notes are on the crystal's structure and ground state.", "The magnetic order is undecided, since the lowest states are too close to rank with confidence. DFT often gives a metal weak moments that the real one lacks, so this one's may not be real."]}, "run_times": {"this_property": ["r²SCAN+rVV10 relaxation in a fixed cell, 9 runs (12 atoms, 7×7×7 k-mesh, spin-polarised): from 24 s (2 steps) to 1.7 min (4 steps) on 16 vCPUs, summing to 8.0 min."]}}